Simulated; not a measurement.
{"series": "RhCl(CO)2* + Si* → Rh(CO)2* + SiCl*, on the clean faces of conductors", "what_changes": "the face", "about": "These values are gathered from the members' own records, and the series may have further members that aren't given here. A pair of members is compared in the methods that have both. The methods disagree on it if two put it in opposite orders, each by more than any stated margin, and it's otherwise too close to tell if one is within that margin. Signs are counted likewise. A percentage is null where the mean size is within the margin. Agreement between methods doesn't show that they're right.", "quantities": [{"quantity": "the reaction's energy, in eV", "methods_and_checks": ["Plane-wave PAW DFT. rev-vdW-DF2 made the structures and vibrations, from starts that learned potentials proposed, and r²SCAN+rVV10, optB88-vdW and RPBE are single points on those structures. optB88-vdW is close kin to rev-vdW-DF2, so their agreement shows little, and RPBE has no dispersion, so it binds large fragments too weakly. A star marks what is adsorbed. Each fragment is alone in its cell on a clean face, where a film that grows is crowded and rough. Energies are electronic, with no zero-point energy unless they say so. Against 9 binding energies of H, O and small molecules on Ru, Rh and Ir, derived from measurements, the mean absolute error was 0.33 eV (29% of the mean size) in rev-vdW-DF2, 0.49 (43%) in r²SCAN+rVV10, 0.33 (29%) in optB88-vdW and 0.29 (25%) in RPBE. In rev-vdW-DF2, all of them were too strong. RPBE's error is mostly that of NH₃ and two alkanes, which it binds too weakly or not at all. In rev-vdW-DF2, 7 differences between them of over 0.2 eV (0.61 on average) were 25% off, and 100% had the right sign. So rev-vdW-DF2 missed our pass mark (0.2 eV and 25%, with differences under 50% off and 85% right in sign). Trends between faces are barely tested. No measured case had a halogen, a precursor or a large ligand, or was on Mo or a compound. In all 26 whole reactions that were checked against tabulated enthalpies (of metal halides, carbonyls and RuO₄), all four methods put the way from the gaseous precursor to the film too far uphill, by a mean 1.6 to 1.9 eV a molecule (47% to 57% of the mean size). Their spread doesn't show this error, and how it's shared among the steps is unknown."], "members": [{"member": "MnP-type RhSi(011)", "rev-vdW-DF2": -0.29, "r²SCAN+rVV10": -0.3, "optB88-vdW": -0.32, "RPBE": -0.67}, {"member": "Rh(100)", "rev-vdW-DF2": -0.25, "r²SCAN+rVV10": -0.21, "optB88-vdW": -0.28, "RPBE": -0.61}, {"member": "Rh(111)", "note": "Rh(CO)2* has a ligand that touches its Rh only by another atom than the usual C, which is 2.59 Å away.", "rev-vdW-DF2": -0.3, "r²SCAN+rVV10": -0.3, "optB88-vdW": -0.26, "RPBE": -0.58}, {"member": "Rh(211)", "rev-vdW-DF2": -0.12, "r²SCAN+rVV10": -0.14, "optB88-vdW": -0.13, "RPBE": -0.43}], "agreement": {"margin": 0.05, "all methods but RPBE": {"on_each_member's_sign": {"agree": 4, "disagree": 0}, "on_each_pair's_order": {"agree": 3, "disagree": 0, "too_close_to_tell": 3}}, "all methods": {"on_each_member's_sign": {"agree": 4, "disagree": 0}, "on_each_pair's_order": {"agree": 3, "disagree": 0, "too_close_to_tell": 3}}, "r²SCAN+rVV10 against rev-vdW-DF2": {"on_each_member's_sign": {"agree": 4, "disagree": 0}, "on_each_pair's_order": {"agree": 3, "disagree": 0, "too_close_to_tell": 3}, "mean_difference": 0.0025, "mean_absolute_difference_as_percent_of_the_mean_size": 7.3, "mean_absolute_difference_in_changes_between_members_as_percent_of_their_mean_size": 32.8}, "optB88-vdW against rev-vdW-DF2": {"on_each_member's_sign": {"agree": 4, "disagree": 0}, "on_each_pair's_order": {"agree": 3, "disagree": 0, "too_close_to_tell": 3}, "mean_difference": -0.0075, "mean_absolute_difference_as_percent_of_the_mean_size": 11.5, "mean_absolute_difference_in_changes_between_members_as_percent_of_their_mean_size": 39.7}, "RPBE against rev-vdW-DF2": {"on_each_member's_sign": {"agree": 4, "disagree": 0}, "on_each_pair's_order": {"agree": 3, "disagree": 0, "too_close_to_tell": 3}, "mean_difference": -0.333, "mean_absolute_difference_as_percent_of_the_mean_size": 138.5, "mean_absolute_difference_in_changes_between_members_as_percent_of_their_mean_size": 60.3}}}, {"quantity": "the barrier, as the rise from the reactants to the highest of them, the top and the products, in eV", "methods_and_checks": ["Plane-wave PAW DFT. rev-vdW-DF2 made the structures and vibrations, from starts that learned potentials proposed, and r²SCAN+rVV10, optB88-vdW and RPBE are single points on those structures. optB88-vdW is close kin to rev-vdW-DF2, so their agreement shows little, and RPBE has no dispersion, so it binds large fragments too weakly. A star marks what is adsorbed. Each fragment is alone in its cell on a clean face, where a film that grows is crowded and rough. Energies are electronic, with no zero-point energy unless they say so. Against 15 barriers of small molecules on Ru, Rh, Ir and NiAl, derived from measurements (three are those of functionals that match molecular beams, one of them RPBE), the mean absolute error was 0.41 eV (46% of the mean size) in rev-vdW-DF2, 0.50 (55%) in r²SCAN+rVV10, 0.35 (39%) in optB88-vdW and 0.16 (18%) in RPBE. On average rev-vdW-DF2 put the 7 from the gas 0.56 eV (77%) too low, the 5 splittings on the surface 0.29 eV (31%) too low and the 3 recombinations 0.28 eV (22%) too high. In rev-vdW-DF2, 29 differences between them of over 0.2 eV (0.87 on average) were 58% off, and 86% had the right sign. So rev-vdW-DF2 missed our pass mark (0.2 eV and 25%, with differences under 50% off and 85% right in sign). RPBE met it. Trends between faces are barely tested. No measured case had a halogen, a precursor or a large ligand, or was on Mo or a silicide. In all 26 whole reactions that were checked against tabulated enthalpies (of metal halides, carbonyls and RuO₄), all four methods put the way from the gaseous precursor to the film too far uphill, by a mean 1.6 to 1.9 eV a molecule (47% to 57% of the mean size). Their spread doesn't show this error, and how it's shared among the steps is unknown."], "members": [{"member": "MnP-type RhSi(011)", "rev-vdW-DF2": 0.82, "r²SCAN+rVV10": 0.92, "optB88-vdW": 0.73, "RPBE": 0.52}, {"member": "Rh(100)", "rev-vdW-DF2": 0.82, "r²SCAN+rVV10": 0.99, "optB88-vdW": 0.76, "RPBE": 0.64}, {"member": "Rh(111)", "note": "Rh(CO)2* has a ligand that touches its Rh only by another atom than the usual C, which is 2.59 Å away.", "rev-vdW-DF2": 0.42, "r²SCAN+rVV10": 0.57, "optB88-vdW": 0.39, "RPBE": 0.31}, {"member": "Rh(211)", "r²SCAN+rVV10": 1.75, "optB88-vdW": 1.45, "RPBE": 1.43}]}]}